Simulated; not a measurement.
{"subject": "Diffusion of one Au adatom on Nb(100)", "series": ["Adatoms on Nb(100), in which the adatom changes", "Au adatoms on metals' bcc (100) faces, in which the substrate's metal changes"], "substrate": "The cell has Nb₉₆ and one adatom, in 13.17 × 13.17 Å at 90°, and is 23.7 Å high. It was cut from the bcc crystal (a = 3.294 Å in r²SCAN+rVV10), and its lowest 32 atoms are held. The clean slab was relaxed in each semilocal method, also from one random shake, which found nothing lower by over 0.02 eV. No other reconstruction was tried, whatever the real face does.", "method": {"r²SCAN+rVV10": "Plane-wave PAW in the DFT code, with a cutoff of 450 eV (the middle of a smooth one), 3 × 3 k-points centred on Γ, Gaussian smearing of 0.15 eV extrapolated to zero, and a dipole correction. Sites and saddles were run without spin, unless a test of each found a lower magnetic state. Each site and saddle is converged to 0.03 eV/Å on DFT's own forces, and each saddle's DFT curvature along its path is negative or nearly zero, unless a doubt says otherwise. Forces had an SCF tolerance of 1e-6 eV an atom, which is looser than the default. Each energy had the default, and the program's search for lower electronic states.", "PBEsol": "Converged in the same way at its own lattice constant (-0.7%), with a cutoff of 420 eV. r²SCAN+rVV10's points didn't give its barriers, so it had a search of its own, from those paths.", "RPBE": "Converged in the same way at its own lattice constant (+1.1%), with a cutoff of 420 eV. r²SCAN+rVV10's points didn't give its barriers, so it had a search of its own, from those paths.", "search": "The learned potential PET-MAD-S v1.6.0 and then PET-OMat-S v1.0.0, corrected to this case's 23 r²SCAN+rVV10 points, proposed the structures. From 5 unlike places it found 1 site and traced 1 path between sites, and 2 exchanges with one surface atom, of which DFT followed the lowest if it came within about 0.6 eV of the hops. Every energy here is DFT's, but which sites a saddle joins, and the stability of each point in other directions, rest on that corrected potential.", "left_out": "The energies have no zero-point or thermal part, and no spin–orbit coupling. The cell is neutral, and the surface has no defects but those named."}, "known_errors": ["Against 87 measured barriers on flat faces, mostly of metals, r²SCAN+rVV10's median error is 26% (0.08 eV), more often too high than too low, which misses our mark of 20%. Between cases that share an adatom or a substrate and differ by over 0.1 eV, it has the right order in 169 of 186 pairs, with a mean error of 47% of the mean difference. The measurements have errors too, and those of different laboratories sometimes differ severalfold. On the 67 that all three have, the median errors are 25% in r²SCAN+rVV10, 26% in PBEsol and 19% in RPBE.", "Against 26 measured adsorption energies of metal atoms, nearly all on metals, r²SCAN+rVV10's median error is 26% (0.53 eV; always guessing the measured median gives 15%), and it binds too strongly in 21. That misses our mark of 10%.", "A harder search from other starts, begun on another potential, was made for 24 random cases of this sort. It changed none of 31 barriers by over 0.03 eV, and 2 more had a value in only one of the searches. Rearranged structures are only met by chance, and it met one over 0.1 eV below the usual search's lowest in 1 of those cases. In one its lowest site was 1.6 eV (20%) higher.", "In 15 random cases on flat metals, two more layers with a finer k-mesh and more vacuum changed barriers by a mean of 0.01 eV (2% of their mean size) and at most 0.03 eV, and adsorption energies by a mean of 0.04 eV (1% or less of their mean size) and at most 0.14 eV. In 1 case the larger cell gave no barrier. In one more the two cells' lowest sites were unlike structures, 2.8 eV apart.", "In 11 random cases on flat metals, a wider cell changed barriers by a mean of 0.01 eV (3% of their mean size) and at most 0.07 eV, and adsorption energies by a mean of 0.04 eV (1% of their mean size) and at most 0.11 eV. In one more the two cells' lowest sites were unlike structures, 1.1 eV apart."], "meanings": "An adsorption energy is from the clean slab and the free atom, and is negative where the atom binds. A barrier for hopping is the highest saddle on the lowest route that was found from the adatom's lowest site to a copy of it, less that site's energy. A structure counts as rearranged, and not as a site, if an atom of the slab has left its place, or if the adatom lies over 2 Å below where it would touch the slab from above (by covalent radii). In an exchange the adatom takes a surface atom's place, and that atom becomes the adatom. Its barrier also counts from the lowest site.", "energies_eV": {"barrier for hopping, in the easiest direction": {"r²SCAN+rVV10": 0.636, "PBEsol": 0.658, "RPBE": 0.442}, "barrier for exchange with a surface atom": {"r²SCAN+rVV10": 1.177, "PBEsol": 1.077}, "adsorption energy": {"r²SCAN+rVV10": -4.698, "PBEsol": -4.63, "RPBE": -3.641}, "energy after an exchange, from the adatom's lowest site": {"r²SCAN+rVV10": 0.979}}, "agreement_between_methods": ["The barrier for hopping spans 0.216 eV among these 3 methods, or 37% of their mean size.", "The adsorption energy spans 1.057 eV among these 3 methods, or 24% of their mean size.", "Of the easiest hop and exchange, the easiest hop is lower in r²SCAN+rVV10 and PBEsol.", "They agree on the sign of each energy that more than one of them gives."], "rates_per_second": {"about": "At 25, 100, 250 and 400 °C, for crossing one copy of that saddle from the site that its barrier counts from, by transition-state theory with no tunnelling or recrossing. Every method takes r²SCAN+rVV10's prefactors, which treat the adatom alone, on a held slab, as a quantum harmonic oscillator. The prefactors haven't been checked against measurements, and an error of 0.1 eV in a barrier changes a rate 49-fold at 25 °C and 5.6-fold at 400 °C.", "hopping, in the easiest direction": {"prefactor": "1.4e12, 1.4e12, 1.4e12, 1.4e12 (from vibrations of 1.8, 1.8 and 2.6 THz at the site, and 1.8 and 3.1 THz across the saddle)", "r²SCAN+rVV10": "2.5e1, 3.6e3, 1.1e6, 2.4e7", "PBEsol": "1.1e1, 1.8e3, 6.5e5, 1.7e7", "RPBE": "4.8e4, 1.5e6, 7.8e7, 6.9e8", "fastest_over_slowest": "4.5e3, 8.3e2, 1.2e2, 41"}, "exchange with a surface atom": {"prefactor": "1.4e12, 1.4e12, 1.4e12, 1.4e12 (assumed to be that for hopping in the easiest direction, so these rates may be tenfold off or more)", "r²SCAN+rVV10": "1.8e-8, 1.8e-4, 6.5e0, 2.2e3", "PBEsol": "8.8e-7, 4.0e-3, 5.9e1, 1.2e4", "fastest_over_slowest": "49, 22, 9.2, 5.6"}}, "routes_in_r²SCAN+rVV10": {"barrier for hopping, in the easiest direction": "Routes of this height span the whole plane. On the corrected potential one of them has 1 move, of 3.3 Å, and advances by (0.0, 3.3) Å.", "barrier for exchange with a surface atom": "On the corrected potential the Nb atom that is pushed out ends 4.7 Å from where the adatom was."}, "sites_and_saddles_in_r²SCAN+rVV10": {"lowest site": {"place": "a fourfold hollow", "nearest_neighbours_A": "4 Nb at 2.83, 1 Nb at 3.33", "height_over_the_clean_slab's_outermost_atom_A": 1.8, "most_displaced_atom_of_the_slab": "Nb, by 0.11 Å", "adatom's_Bader_charge_e": -0.93, "adatom's_Hirshfeld_moment_muB": 0.0, "change_in_the_work_function_eV": 0.18, "atoms_around_the_adatom_A": "Au 0.00 0.00 0.00; Nb 1.58 1.58 -1.74; Nb -1.58 1.58 -1.74; Nb 1.58 -1.58 -1.74; Nb -1.59 -1.58 -1.74; Nb 0.00 0.00 -3.33"}, "saddle of the hop": {"energy_over_the_lowest_site_eV": 0.636, "place": "a bridge", "nearest_neighbours_A": "2 Nb at 2.68", "height_over_the_clean_slab's_outermost_atom_A": 2.26, "most_displaced_atom_of_the_slab": "Nb, by 0.12 Å", "adatom's_Bader_charge_e": -0.75, "adatom's_Hirshfeld_moment_muB": 0.0, "change_in_the_work_function_eV": 0.12, "adatom's_rough_share_of_the_motion_along_the_path": 0.96, "atoms_around_the_adatom_A": "Au 0.00 0.00 0.00; Nb 0.00 -1.58 -2.16; Nb 0.00 1.58 -2.16; Nb 1.64 0.00 -3.75; Nb -1.64 0.00 -3.75; Nb 3.21 -1.62 -2.25; Nb 3.21 1.62 -2.25; Nb -3.22 1.62 -2.25; Nb -3.22 -1.62 -2.25"}, "saddle of the exchange": {"energy_over_the_lowest_site_eV": 1.177, "nearest_neighbours_A": "2 Nb at 2.71, 2 Nb at 2.81", "height_over_the_clean_slab's_outermost_atom_A": 0.88, "most_displaced_atom_of_the_slab": "Nb, by 1.87 Å, with its neighbours 2 Nb at 2.60, 1 Nb at 2.65, 1 Au at 2.71, 1 Nb at 2.94 Å", "adatom's_Bader_charge_e": -1.12, "adatom's_Hirshfeld_moment_muB": 0.0, "change_in_the_work_function_eV": 0.16, "adatom's_rough_share_of_the_motion_along_the_path": 0.4, "atoms_around_the_adatom_A": "Au 0.00 0.00 0.00; Nb -1.91 1.92 0.03; Nb 0.91 -0.91 -2.38; Nb -0.72 -2.60 -0.80; Nb 2.60 0.72 -0.80; Nb -2.32 -0.77 -2.19; Nb 0.77 2.32 -2.19; Nb 2.48 -2.48 -0.92; Nb -0.77 0.77 -4.01"}, "end of the exchange": {"energy_over_the_lowest_site_eV": 0.979, "nearest_neighbours_A": "1 Nb at 2.72, 1 Nb at 2.79, 1 Nb at 2.80, 1 Nb at 2.84, 1 Nb at 2.89, 1 Nb at 3.19, 1 Nb at 3.20, 1 Nb at 3.26", "height_over_the_clean_slab's_outermost_atom_A": 0.14, "most_displaced_atom_of_the_slab": "Nb, by 2.79 Å, with its neighbours 2 Nb at 2.55, 1 Nb at 2.68, 1 Au at 2.72, 1 Nb at 2.97 Å", "place": "in the place of the atom that it pushed out", "adatom's_Bader_charge_e": -1.26, "adatom's_Hirshfeld_moment_muB": 0.0, "change_in_the_work_function_eV": 0.0, "atoms_around_the_adatom_A": "Au 0.00 0.00 0.00; Nb -1.67 1.67 1.34; Nb -1.65 -1.62 -1.57; Nb 1.62 1.65 -1.57; Nb 1.66 -1.65 -1.62; Nb -1.69 1.69 -1.63; Nb 0.01 -3.19 -0.10; Nb 3.20 0.00 -0.10; Nb 0.00 0.00 -3.26; Nb -0.21 3.31 0.05; Nb -3.32 0.21 0.05"}}, "in_the_other_searches": {"PBEsol": {"lowest site": {"place": "a fourfold hollow", "nearest_neighbours_A": "4 Nb at 2.81, 1 Nb at 3.29", "size_of_the_adatom's_moment_muB": 0.0}, "saddle of the easiest hop": {"place": "a bridge", "nearest_neighbours_A": "2 Nb at 2.66", "size_of_the_adatom's_moment_muB": 0.0}}, "RPBE": {"lowest site": {"place": "a fourfold hollow", "nearest_neighbours_A": "4 Nb at 2.91, 1 Nb at 3.47", "size_of_the_adatom's_moment_muB": 0.0}, "saddle of the easiest hop": {"place": "a bridge", "nearest_neighbours_A": "1 Nb at 2.74, 1 Nb at 2.75", "size_of_the_adatom's_moment_muB": 0.0}}}, "clean_surface": {"work_function_eV": {"r²SCAN+rVV10": 3.64, "PBEsol": 3.66, "RPBE": 3.39}, "top_layer's_d_band_centre_from_the_Fermi_level_eV": {"r²SCAN+rVV10": {"Nb": 0.66}}}, "free_atom": {"moment_muB": {"r²SCAN+rVV10": 1.0, "PBEsol": 1.0, "RPBE": 1.0}}, "run_times": ["r²SCAN+rVV10 relaxation of a bulk metal in the DFT code (1 atoms): 10 s on 8 vCPUs (AMD EPYC).", "r²SCAN+rVV10 relaxation of a clean slab (96 atoms): 1,505 s on 16 vCPUs (AMD EPYC).", "search for sites and paths on the learned potential PET-MAD-S v1.6.0 (97 atoms): 347 s on 8 vCPUs (AMD EPYC).", "r²SCAN+rVV10 single points that steer the search in the DFT code, 4 runs (97 atoms): 22 to 32 s each on one H100.", "search for sites and paths on the learned potential PET-OMat-S v1.0.0, corrected to the DFT points so far, 8 runs (97 atoms): 90 to 477 s each on 8 vCPUs (AMD EPYC, Intel Xeon).", "r²SCAN+rVV10 points that settle a minimum, and its search for lower states, in the DFT code, 2 runs (97 atoms): 78 to 103 s each on one H100.", "r²SCAN+rVV10 points that settle a saddle, and its search for lower states, in the DFT code, 2 runs (97 atoms): 102 to 133 s each on one H100.", "r²SCAN+rVV10 single point of a clean slab, with the search for lower states, in the DFT code (96 atoms): 2,869 s on 16 vCPUs (Intel Xeon).", "r²SCAN+rVV10 states of a free atom in the DFT code (1 atoms): 21 s on 8 vCPUs (AMD EPYC).", "r²SCAN+rVV10 single points for the adatom's vibrations in the DFT code, 2 runs (97 atoms): 27 to 32 s each on one H100.", "PBEsol relaxation of a bulk metal in the DFT code (1 atoms): 8 s on 8 vCPUs (AMD EPYC).", "PBEsol relaxation of a clean slab, 2 runs (96 atoms): 76 to 498 s each on 16 vCPUs (Intel Xeon).", "PBEsol single point of a clean slab, with the search for lower states, in the DFT code (96 atoms): 527 s on 16 vCPUs (Intel Xeon).", "PBEsol states of a free atom in the DFT code (1 atoms): 10 s on 8 vCPUs (AMD EPYC).", "PBEsol points that settle a minimum, and its search for lower states, in the DFT code, 2 runs (97 atoms): 34 to 53 s each on one H100.", "PBEsol points that settle a saddle, and its search for lower states, in the DFT code, 3 runs (97 atoms): 29 to 44 s each on one H100.", "PBEsol single points that steer the search in the DFT code, 2 runs (97 atoms): 11 to 29 s each on one H100.", "RPBE relaxation of a bulk metal in the DFT code (1 atoms): 8 s on 8 vCPUs (AMD EPYC).", "RPBE relaxation of a clean slab, 2 runs (96 atoms): 34 to 669 s each on 16 vCPUs (AMD EPYC).", "RPBE single point of a clean slab, with the search for lower states, in the DFT code (96 atoms): 440 s on 16 vCPUs (AMD EPYC).", "RPBE states of a free atom in the DFT code (1 atoms): 9 s on 8 vCPUs (AMD EPYC).", "RPBE points that settle a minimum, and its search for lower states, in the DFT code (97 atoms): 34 s on one H100.", "RPBE points that settle a saddle, and its search for lower states, in the DFT code, 2 runs (97 atoms): 42 to 65 s each on one H100.", "RPBE single points that steer the search in the DFT code (97 atoms): 23 s on one H100."]}